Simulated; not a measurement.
{"formula": "RuZnSn4", "space_group": "I4/mcm", "property": "Mössbauer parameters", "of": {"nucleus": "99Ru"}, "method": {"name": "r²SCAN", "program": "dft", "known_error": "In our tests its isomer shifts missed 11 measured ones by 0.06 mm/s on average, of a range of 1.9."}, "notes": ["The parameters are for atoms at rest. Velocities are for the γ ray of 89.4 keV. The coupling is eQVzz, for the excited level's tabulated quadrupole moment Q of +231 mb (Stone, IAEA, INDC(NDS)-0833, 2021).", "The isomer shift is against Ru metal, from the density at the nucleus by a straight line that is fitted to the measured shifts of 11 sites. Four of those are complex ions, which we calculated in salts of our own choice. We haven't compared this nucleus's calculated couplings with measured ones.", "Spin–orbit coupling is left out, which can move the gradients at and beside Sn. In our tests it moved some heavy elements' by next to nothing, and Bi's in Bi₂Se₃ by over half.", "The remaining notes are on the crystal's structure and ground state.", "r²SCAN puts grey tin, the reference for Sn, about 0.1 eV per atom too far below white tin, the metal (against the real difference in Mehl et al., arXiv:2010.07168). So a metal's formation energy can be about 0.1 eV too high for each Sn atom, as our fit to measured intermetallics also finds, with a wide scatter. That changes its energy above the hull only where elemental Sn is a competing phase."], "values": {"sites": {"Ru": {"isomer_shift_mm_per_s": -0.67, "quadrupole_coupling_mm_per_s": 0.03, "Vzz_1e21_V_per_m2": 0.37, "asymmetry": 0, "Vzz_axis": "along c (towards a neighbouring Zn)"}}}, "structure": {"cell": {"a": 6.781, "c": 10.928}, "sites": [["Ru", "4a", 0, 0, 0.25], ["Zn", "4c", 0, 0, 0], ["Sn", "16l", 0.1552, 0.6552, 0.1372]], "relaxed_in": "r²SCAN", "starting_structure": "a calculated one, made by putting other elements into a structure from the Materials Project or the Crystallography Open Database and relaxing it with the learned potential PET-OMat"}, "ground_state": {"method": "r²SCAN", "program": "dft", "energy_above_hull_meV_per_atom": 32, "magnetic_order": "none"}, "notes_on_the_results": {"notes": ["By Löwdin's projections, Ru's d orbitals hold 7.64 electrons, and dxy + dx²−y² − (dxz + dyz)/2 − dz² is −0.10, with z along the axis of Vzz. These counts move charge from anions to cations, so they compare only between sites with like neighbours, and to about 0.03 electron. A positive imbalance makes Vzz more positive, but uneven p orbitals, which aren't counted, often outweigh it."]}, "run_times": {"this_property": ["r²SCAN single point with electric field gradients (12 atoms, 800 k-points): 11 s on 16 vCPUs (AMD EPYC).", "r²SCAN single point with electric field gradients (12 atoms, 432 k-points): 17 s on 4 vCPUs (AMD EPYC).", "r²SCAN single point (12 atoms, 432 k-points): 38 s on 4 vCPUs (AMD EPYC).", "Together these used 6.6 vCPU-minutes."]}}